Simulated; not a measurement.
{"formula": "Y3Co", "space_group": "Pnma", "property": "plasma frequency and Fermi velocity", "method": {"name": "r²SCAN", "program": "The DFT code and BoltzTraP2 26.3.1", "known_error": "In our tests on 28 metals, its plasma frequencies missed the measured ones by 13% in the median and were mostly too high, most of all in the magnets Fe and FeSn, at 1.7 and 2.6 times the measured."}, "notes": ["BoltzTraP2 interpolated the bands from 600 irreducible k-points. The sums over the Fermi surface are at 300 K, without spin–orbit coupling. The plasma frequency is Drude's, unscreened. All electrons are taken to have one mean free path λ, which isn't calculated. Correlations that make electrons heavier are left out.", "These are the figures of the magnetic order that is given, and can change much with that order.", "The remaining notes are on the crystal's structure and ground state.", "r²SCAN puts the magnetic metals Cr, Fe and Co too low in energy beside many of their compounds, so one that has been made can seem unstable, most of all where that element is among its competing phases.", "r²SCAN can give a metal moments that are too large, or that the real one lacks, and can choose the wrong order."], "caution": "The crystal's structure or ground state is in some doubt; see the notes after the results.", "structure": {"cell": {"a": 6.993, "b": 9.518, "c": 6.349}, "sites": [["Y", "4c", 0.0449, 0.25, 0.1394], ["Y", "8d", 0.1746, 0.0687, 0.6781], ["Co", "4c", 0.388, 0.25, 0.9569]], "relaxed_in": "r²SCAN", "starting_structure": "a calculated one from the Materials Project"}, "values": {"plasma_frequency_eV": 1.16, "rms_fermi_velocity_1e5_m_per_s": 1.21, "resistivity_times_mean_free_path_1e-16_ohm_m2": 49.4, "lowest_plasma_frequency_eV": 1.01, "highest_plasma_frequency_eV": 1.24, "resistivity_times_mean_free_path_along_best_axis_1e-16_ohm_m2": 44.1, "resistivity_times_mean_free_path_along_worst_axis_1e-16_ohm_m2": 64.2}, "ground_state": {"method": "r²SCAN", "program": "dft", "energy_above_hull_meV_per_atom": 28, "magnetic_order": "antiferromagnetic"}, "notes_on_the_results": {"notes": ["The plasma frequency is 1.24 eV along c, 1.20 along b and 1.01 along a, with a root mean square of 1.16.", "The resistivity times λ is 44.1 × 10⁻¹⁶ Ω m² along b, 44.6 along c and 64.2 along a, with a harmonic mean of 49.4.", "The remaining notes are on the crystal's structure and ground state.", "Another structure of this formula, one from the Materials Project in space group P2_12_12_1, lies 8 meV per atom below the crystal."]}, "run_times": {"this_property": ["r²SCAN single point with band energies, 8 runs (16 atoms, 240 k-points, spin-polarised): from 82 s (bands at 42 k-points) to 4.8 min (bands at 320 k-points) on 16 vCPUs, summing to 22 min.", "BoltzTraP2, band interpolation and Boltzmann transport, 4 runs (16 atoms, 24 bands): from 3 s (96 irreducible k-points) to 6 s (600 irreducible k-points) on 4 vCPUs (AMD EPYC), summing to 16 s.", "Together these used 5.9 vCPU-hours."]}}